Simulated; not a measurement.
{"formula": "Hf2NiB2", "space_group": "Cmmm", "property": "orbital make-up of the electronic states", "method": {"name": "r²SCAN, with Löwdin's projections of the states", "program": "our DFT code", "known_error": "In our tests on 61 crystals, our DFT code and VASP agreed within 0.05 eV on a centre and 1 point on a share nine times in ten, but another choice of orbitals often changes a share by 10 to 60% of itself, and typically moves a centre by 0.1 eV, or by 0.3 for an early metal's d and 0.7 for a metal's p."}, "notes": ["Our DFT code projects the states on free atoms' orbitals, made orthogonal by Löwdin's method, and our own script averages over energy, so counts and shares are approximate.", "A shell's centre is the mean energy of the middle 80% of its filled states, over all its element's atoms, and its marks are the means around their 10% and 90% points. Its count includes its share of the bonds, so a formally empty shell has one too.", "Energies are from the Fermi level, and states are counted down to −12 eV, or −17 for Hf 5d and B 2p. A shell may have gaps between its marks, so its centre is a mean and needn't be a level. Weight in a distant band can pull a mark far out, and the centre too.", "Densities of states are of both spins, and are converged to about 5%, except beside narrow peaks and in dips. Those at the Fermi level are averaged over about 0.1 eV, so beside a steep edge they take in its tail.", "The rest of the states lies in shells that aren't named, such as most elements' outer s, or in no orbital, as between the atoms. Most metals' empty p shells aren't projected on, so their neighbours' counts and shares take in part of that weight.", "These states are calculated without spin–orbit coupling, which would split Hf 5d."], "caution": "The crystal's structure or ground state is in some doubt; see the notes after the results.", "values": {"filled_shells": {"Hf 5d": {"electrons_per_atom": 3.0, "centre_eV": -2.82, "lower_mark_eV": -7.1, "upper_mark_eV": -0.5}, "Ni 3d": {"electrons_per_atom": 8.7, "centre_eV": -2.3, "lower_mark_eV": -3.4, "upper_mark_eV": -1.1}, "B 2p": {"electrons_per_atom": 2.6, "centre_eV": -3.91, "lower_mark_eV": -8.1, "upper_mark_eV": -1.4}}, "states_at_the_fermi_level_per_eV_per_atom": 0.42, "mean_states_per_eV_per_atom_in_ranges_from_the_fermi_level": {"−1.5 to 0 eV": 0.51, "−0.3 to 0 eV": 0.44, "0 to 0.3 eV": 0.43, "0 to 1.5 eV": 0.36}, "shares_at_the_fermi_level_percent": {"Hf 5d": 51, "Ni 3d": 30, "B 2p": 10, "the rest": 9}, "states_at_the_fermi_level_per_eV_per_atom_of_its_element": {"Hf 5d": 0.53, "Ni 3d": 0.63, "B 2p": 0.1}}, "structure": {"cell": {"a": 3.139, "b": 11.361, "c": 3.458}, "sites": [["Hf", "4i", 0, 0.1344, 0], ["Ni", "2c", 0.5, 0, 0.5], ["B", "4j", 0, 0.2911, 0.5]], "relaxed_in": "r²SCAN", "starting_structure": "a calculated one from the Open Quantum Materials Database"}, "ground_state": {"method": "r²SCAN", "program": "our DFT code", "energy_above_hull_meV_per_atom": 90, "magnetic_order": "antiferromagnetic"}, "notes_on_the_results": {"notes": ["Within 1.5 eV of the Fermi level the density of states, per eV and atom and averaged over about 0.1 eV, is highest (0.63) at −0.40 eV. Within 1.5 eV of the Fermi level it is lowest (0.22) at +1.30 eV.", "The remaining notes are on the crystal's structure and ground state.", "Only some starts reach its moments, and DFT often gives such a metal moments that the real one lacks, so this one's may not be real."]}, "run_times": {"this_property": ["Our DFT code, r²SCAN single point with density of states (10 atoms, 384 k-points, 2,700-point k-mesh for the density of states, spin-polarised): 45 s on 16 vCPUs (AMD EPYC)."]}}